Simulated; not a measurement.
{"formula": "Na2AuAs", "space_group": "Cmcm", "property": "elastic stiffness", "method": {"name": "r²SCAN, from the stresses under strains of about 1% with the atoms relaxed, at 0 K", "program": "dft", "known_error": "In our tests of r²SCAN on semiconductors and insulators without moments, the bulk modulus was typically 6% from the measured one (167 crystals), and the shear modulus 4%, mostly too high (57)."}, "notes": ["The constants are the independent ones, in Voigt's notation, with x along a and y in the plane of a and b.", "The first three moduli are a polycrystal's, as Hill's means of Reuss's and Voigt's bounds, and they give the sound speeds and the Debye temperature. The hydrostatic bulk modulus is a single crystal's, in the limit of zero pressure. The minimum conductivity is Cahill's estimate of what vibrations alone would carry in the same solid fully disordered, at high temperature, and isn't the crystal's.", "An elastically stable crystal can still have unstable vibrations.", "The values leave out spin–orbit coupling.", "The remaining notes are on the crystal's structure and ground state.", "With spin–orbit coupling a gap in r²SCAN is usually too narrow, so it needn't be nearer the real one than the gap without."], "structure": {"cell": {"a": 8.792, "b": 7.092, "c": 5.755}, "sites": [["Na", "8g", 0.1792, 0.3464, 0.25], ["Au", "4a", 0, 0, 0], ["As", "4c", 0, 0.71, 0.25]], "relaxed_in": "r²SCAN", "starting_structure": "a calculated one from the Materials Project"}, "values": {"bulk_modulus_GPa": 33.7, "shear_modulus_GPa": 17.7, "young_modulus_GPa": 45.2, "poisson_ratio": 0.28, "elastically_stable": true, "elastic_constants_GPa": {"C11": 69.6, "C12": 12.6, "C13": 5.5, "C22": 72.8, "C23": 36.6, "C33": 58.3, "C44": 30.9, "C55": 8.1, "C66": 13.8}, "density_g_per_cm3": 5.88, "hydrostatic_bulk_modulus_GPa": 33.0, "bulk_modulus_bounds_GPa": [33.0, 34.5], "shear_modulus_bounds_GPa": [15.2, 20.3], "universal_anisotropy_index": 1.7, "bulk_over_shear_modulus": 1.9, "young_moduli_along_x_y_z_GPa": [67.4, 48.6, 39.9], "linear_compressibilities_along_x_y_z_per_TPa": [12.4, 5.19, 12.7], "longitudinal_sound_speed_km_per_s": 3.12, "transverse_sound_speed_km_per_s": 1.74, "mean_sound_speed_km_per_s": 1.93, "debye_temperature_K": 204, "minimum_lattice_thermal_conductivity_W_per_m_K": 0.46}, "ground_state": {"method": "r²SCAN", "program": "dft", "energy_above_hull_meV_per_atom": 0, "magnetic_order": "none"}, "notes_on_the_results": {"notes": ["The remaining notes are on the crystal's structure and ground state.", "At its size, the gap in r²SCAN is typically 20 to 40% too narrow, by our tests, and can be under half the real one."]}, "run_times": {"this_property": ["r²SCAN relaxation in a fixed cell for the elastic constants, 7 runs (8 atoms, 288 k-points): from 8 s (1 step) to 19 s (3 steps) on 16 vCPUs (AMD EPYC), summing to 1.7 min."]}}